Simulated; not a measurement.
{"formula": "Ag2Au3Al", "space_group": "Cmmm", "property": "plasma frequency and Fermi velocity", "method": {"name": "r²SCAN", "program": "The DFT code and BoltzTraP2 26.3.1", "known_error": "In our tests on 28 metals, its plasma frequencies missed the measured ones by 13% in the median and were mostly too high, most of all in the magnets Fe and FeSn, at 1.7 and 2.6 times the measured."}, "notes": ["BoltzTraP2 interpolated the bands from 16392 irreducible k-points. The sums over the Fermi surface are at 300 K, without spin–orbit coupling. The plasma frequency is Drude's, unscreened. All electrons are taken to have one mean free path λ, which isn't calculated. Correlations that make electrons heavier are left out."], "values": {"plasma_frequency_eV": 7.27, "rms_fermi_velocity_1e5_m_per_s": 11.3, "resistivity_times_mean_free_path_1e-16_ohm_m2": 10.7, "lowest_plasma_frequency_eV": 7.04, "highest_plasma_frequency_eV": 7.52, "resistivity_times_mean_free_path_along_best_axis_1e-16_ohm_m2": 9.99, "resistivity_times_mean_free_path_along_worst_axis_1e-16_ohm_m2": 11.5}, "structure": {"cell": {"a": 4.337, "b": 13.103, "c": 7.171}, "sites": [["Ag", "2a", 0, 0, 0], ["Ag", "2d", 0, 0, 0.5], ["Ag", "4i", 0, 0.333, 0], ["Au", "4l", 0, 0.5, 0.2553], ["Au", "8n", 0, 0.1753, 0.2779], ["Al", "4j", 0, 0.3439, 0.5]], "relaxed_in": "r²SCAN", "starting_structure": "a calculated one from the Alexandria database"}, "ground_state": {"method": "r²SCAN", "program": "dft", "energy_above_hull_meV_per_atom": 19, "magnetic_order": "none"}, "notes_on_the_results": {"notes": ["The plasma frequency is 7.52 eV along a, 7.24 along b and 7.04 along c, with a root mean square of 7.27. On their own k-mesh, these sums have 0.27 states per eV and atom at the Fermi level.", "The resistivity times λ is 9.99 × 10⁻¹⁶ Ω m² along a, 10.8 along b and 11.5 along c, with a harmonic mean of 10.7.", "The remaining notes are on the crystal's structure and ground state.", "The crystal's relaxation began in space group C2/m with 12 atoms in the primitive cell, and ended within 0.03 Å of the higher symmetry of space group Cmmm."]}, "run_times": {"this_property": ["r²SCAN single point with band energies, 41 runs (12 atoms, 216 k-points): from 15 s (bands at 711 k-points) to 77 s (bands at 745 k-points) on 16 vCPUs, summing to 26 min.", "BoltzTraP2, band interpolation and Boltzmann transport, 4 runs (12 atoms, 7 bands): from 11 s (124 irreducible k-points) to 33 s (2,052 irreducible k-points) on 4 vCPUs (AMD EPYC), summing to 74 s.", "BoltzTraP2, band interpolation and Boltzmann transport, 2 runs (12 atoms, 7 bands): 86 s (5,682 irreducible k-points) and 17 min (16,392 irreducible k-points) on 32 vCPUs.", "Together these used 17 vCPU-hours."]}}